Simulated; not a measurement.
{"formula": "LaCuO3", "space_group": "Pnma", "property": "Bader charges", "method": {"name": "r²SCAN, with Bader's analysis of the density", "program": "our DFT code", "known_error": "In our tests on over 100 crystals, our DFT code's and VASP's mean charges of an element differed by 0.01 e in the median, and by about 0.3 e at most, in perchlorates, where our DFT code's match a calculation with all the electrons."}, "notes": ["A Bader charge is not an oxidation state: in a salt it's usually smaller, and in an alloy it also counts how the atoms share the space.", "Our own script averages the atoms' charges, and gives any maximum of the density on a bond between two like atoms of a non-metal or metalloid to those atoms.", "The remaining notes are on the crystal's structure and ground state.", "The measured crystal that matches it was made under high pressure, and may be only metastable at normal pressure.", "r²SCAN can choose the wrong magnetic order, or give one to a crystal that really has none."], "caution": "The crystal's structure or ground state is in some doubt; see the notes after the results.", "structure": {"cell": {"a": 5.426, "b": 7.676, "c": 5.514}, "sites": [["La", "4c", 0.0045, 0.25, 0.4967], ["Cu", "4a", 0, 0, 0], ["O", "4c", 0.4988, 0.25, 0.5623], ["O", "8d", 0.2451, 0.5335, 0.7452]], "relaxed_in": "r²SCAN", "starting_structure": "a calculated one from the Alexandria database"}, "values": {"mean_charges_e": {"La": 2.17, "Cu": 1.41, "O": -1.19}, "mean_basin_volumes_Å3": {"La": 17.1, "Cu": 7.1, "O": 11.1}}, "ground_state": {"method": "r²SCAN", "program": "our DFT code", "energy_above_hull_meV_per_atom": 0, "magnetic_order": "antiferromagnetic"}, "notes_on_the_results": {"notes": ["The remaining notes are on the crystal's structure and ground state.", "Without a U, the gap in r²SCAN of a compound with moments on an open d shell can be several times too narrow."]}, "run_times": {"this_property": ["Our DFT code, r²SCAN single point with Bader charges (20 atoms, 200 k-points, spin-polarised): 58 s on 16 vCPUs (AMD EPYC)."]}}